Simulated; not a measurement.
{"material": "A free film of polar orthorhombic (Pca2₁) ZrO2 with (111) faces, 6 layers of cations thick, at its crystal's own lattice, with 1 × (OH⁻ added on the polarisation's positive face and H⁺ added on its negative one) in the cell, doped with 1 × (2 Al for Zr and 1 O vacancy) in the cell", "series": ["A free film of ZrO2, 6 layers of cations thick, with 4 in each, at its crystal's own lattice, doped with 1 × (2 Al for Zr and 1 O vacancy) in the cell. What changes is the phase and its face.", "A free film of a compound in the phase polar orthorhombic (Pca2₁) with (111) faces, 6 layers of cations thick, at its crystal's own lattice, with 1 × (OH⁻ added on the polarisation's positive face and H⁺ added on its negative one) in the cell, doped with 1 × (2 Al for the host's cation and 1 O vacancy) in the cell. What changes is the compound.", "A free film of polar orthorhombic (Pca2₁) ZrO2 with (111) faces, 6 layers of cations thick, at its crystal's own lattice, with 1 × (OH⁻ added on the polarisation's positive face and H⁺ added on its negative one) in the cell, doped with 1 × (a dopant's neutral group) in the cell. What changes is the dopant."], "method": "Plane-wave PAW DFT in VASP 6.6.1, with static nuclei and a 600 eV cutoff, on a neutral periodic film of Zr22Al2O48H2 with 14 Å of vacuum and a dipole correction. It was cut from the crystal's r²SCAN+rVV10 structure (indexed on a cell of 5.273, 5.062 and 5.085 Å at 90.0°, 90.0° and 90.0°), with a face of 7.175 × 7.310 Å at 60.8°. Energies are on a 1×2 k-mesh that is shifted off Γ. Levels are on a 2×2 one with Γ, which can miss a band's edge, and so are HSE06's energies, as differences from r²SCAN+rVV10's. One-shot HSE06 is HSE06's energy and levels on r²SCAN+rVV10's orbitals, without self-consistency. There is no vibrational energy, substrate or electrode. The cell has 24 cation sites, 4 in each layer, so the dopants aren't dilute. At each depth the learned potential PET-MAD, with an electrostatic term of ours, searched their sites and surroundings, from the undoped film's r²SCAN+rVV10 structure. The dopants stay in the named layers of cations, or for an anion beside them, and anything that only balances their charge may lie about a layer further. The middle is only 2 layers under a face's, so it isn't the bulk. It is both central layers, which dopants may share, so the sign of the vacuum's step there can depend on which the search took. The faces' water and hydroxyls start as in the undoped film. Their protons may move, and their O may be replaced or taken, but they weren't otherwise searched again. A vacancy is the undoped film's site that ends empty, so one at an adsorbed water's or hydroxyl's place means that this has filled the vacancy in the lattice. r²SCAN+rVV10 relaxed the lowest few, with every atom free and steps from PET-MAD, and the other functionals' values are single points on the lowest that keeps the phase, or failing that the lowest. For the solution energy the undoped film takes up 2 cations of corundum and gives off 2 cations of monoclinic ZrO2. By our own mark, a doped film keeps its phase if the bonds of the half of its cations that lie furthest from the dopants are, as vectors, within 0.16 Å of the undoped film's on average.", "known_errors": ["r²SCAN+rVV10's segregation energies, against 4 estimated from annealed surfaces (Y in ZrO2 and Al2O3, Ca in MgO and Mg in Al2O3): 143% off on average (our mark is 50%), and 3 are too large in size; 4 of 4 have the right sign. This missed our marks. Their trends across dopants, and the solution energies, are unchecked.", "The crystals' ionisation energies in HSE06, one-shot or self-consistent, against 9 from photoemission on oxides and GaN: 7% off on average (our mark is 10%), and 3 are too large in size; the changes between them are 71% off (mark 50%), and 24 of 27 go the right way. This missed our marks.", "A search with twice the effort, from another seed, found a lower form, by over 0.05 eV a cell, in 3 of 35 of the dopants' depths that keep their phase. The largest gain was 1.05 eV a cell, or 70% of their mean solution energy.", "With hydrogen on the faces, the levels depend on which of several nearly tied arrangements is lowest. In 33 of our first 94 watered films with several forms, those within 0.1 eV of each other differed by over 0.5 eV in the vacuum's step, and by up to 1.9 eV, or 30% of an ionisation energy.", "In PBEsol, Quantum ESPRESSO's energies for each area differ from VASP's by 1.1% on average, in 82 of our bare films.", "On average over the 319 of our bare ZrO2 films that had both, one-shot HSE06 differs from self-consistent HSE06 by 0.2% in the energy for each area, +0.05 eV (+0.6%) in the ionisation energy and +0.12 eV (+2.4%) in the gap.", "A dopant's own empty level may be further off. One-shot gaps are wider than self-consistent ones by 10% in TiO2, 32% in CeO2, and within 5% of them in our other compounds that had both.", "A doped film often has several nearly tied forms, and which is lowest can change the vacuum's step by 1 eV, or as much as its whole size."], "doubts": ["Some of these results are doubtful; see the notes after them."], "thickness_at_the_crystal's_density_nm": 1.78, "the_polarisation's_positive_face": "bottom", "segregation_energy_eV_per_Al": {"about": "The film's energy with the dopants there, over that with them in its middle.", "in the top layer": {"r²SCAN+rVV10": -0.596, "r²SCAN": -0.586, "PBEsol": -0.527, "LDA": -0.548, "one-shot HSE06": -0.651, "methods_agree_on_the_sign": "yes"}, "in the bottom layer": {"r²SCAN+rVV10": -0.769, "r²SCAN": -0.746, "PBEsol": -0.727, "LDA": -0.777, "one-shot HSE06": -0.815, "methods_agree_on_the_sign": "yes"}}, "about_the_edges": "Against the vacuum beside each face. The film's own edges are its last filled and first empty levels, wherever in the film they lie.", "the_undoped_film's_own_edges_eV": {"r²SCAN+rVV10": {"top": {"ionisation_energy": 6.09, "electron_affinity": 2.02}, "bottom": {"ionisation_energy": 6.53, "electron_affinity": 2.46}, "gap": 4.08}, "one-shot HSE06": {"top": {"ionisation_energy": 6.86, "electron_affinity": 1.54}, "bottom": {"ionisation_energy": 7.3, "electron_affinity": 1.99}, "gap": 5.31}}, "about_the_sites": "Coordinations are Hoppe's effective ones, with their weighted bond lengths, and charges are Bader's. A vacancy's place is the undoped film's O site that is left over when the others are paired with the doped film's anions. Those often move so that two or more sites share the vacancy, and another of them, a few Å away, could then as well have been given.", "with_the_dopants": {"in the top layer": {"search": "PET-MAD relaxed 1257 starts, of which 0 left the phase, and r²SCAN+rVV10 relaxed 4. Of PET-MAD's starts, 5 came from the forms that like dopants or hosts take. The others ended +0.10, +0.10 and +0.21 eV from this one.", "r²SCAN+rVV10_change_in_the_bonds_far_from_them_A": 0.01, "that_change_in_each_layer_from_the_top_A": [0.73, 0.13, 0.04, 0.01, 0.01, 0.01], "solution_energy_eV_per_Al": {"r²SCAN+rVV10": 0.716, "r²SCAN": 0.654, "PBEsol": 0.659, "LDA": 0.755, "one-shot HSE06": 0.596, "methods_agree_on_the_sign": "yes"}, "change_from_the_undoped_film_in_the_top's_vacuum_over_the_bottom's_eV": {"r²SCAN+rVV10": 0.9, "r²SCAN": 0.91, "PBEsol": 0.86, "LDA": 0.87}, "the_film's_own_edges_eV": {"r²SCAN+rVV10": {"top": {"ionisation_energy": 6.98, "electron_affinity": 3.06}, "bottom": {"ionisation_energy": 6.53, "electron_affinity": 2.6}, "gap": 3.93}, "one-shot HSE06": {"top": {"ionisation_energy": 7.75, "electron_affinity": 2.58}, "bottom": {"ionisation_energy": 7.29, "electron_affinity": 2.13}, "gap": 5.16}}, "r²SCAN+rVV10_sites": [{"what": "Al", "depth_under_the_top_layer_A": 0.36, "coordination": 4.0, "bond_A": 1.77, "bader_charge_e": 2.48}, {"what": "Al", "depth_under_the_top_layer_A": -0.21, "distances_to_those_before_A": [2.98], "coordination": 4.0, "bond_A": 1.808, "bader_charge_e": 2.48}, {"what": "O vacancy", "depth_under_the_top_layer_A": -1.44, "distances_to_those_before_A": [2.64, 4.0]}]}, "in the middle": {"search": "PET-MAD relaxed 809 starts, of which 70 left the phase, and r²SCAN+rVV10 relaxed 5. Of PET-MAD's starts, 5 came from the forms that like dopants or hosts take. The others ended -0.02 (out of the phase), +0.40, +0.40 and +0.40 eV from this one.", "r²SCAN+rVV10_change_in_the_bonds_far_from_them_A": 0.12, "that_change_in_each_layer_from_the_top_A": [0.18, 0.35, 0.58, 0.57, 0.09, 0.02], "solution_energy_eV_per_Al": {"r²SCAN+rVV10": 1.312, "r²SCAN": 1.24, "PBEsol": 1.186, "LDA": 1.303, "one-shot HSE06": 1.246, "methods_agree_on_the_sign": "yes"}, "change_from_the_undoped_film_in_the_top's_vacuum_over_the_bottom's_eV": {"r²SCAN+rVV10": -0.28, "r²SCAN": -0.28, "PBEsol": -0.27, "LDA": -0.28}, "the_film's_own_edges_eV": {"r²SCAN+rVV10": {"top": {"ionisation_energy": 5.81, "electron_affinity": 1.83}, "bottom": {"ionisation_energy": 6.53, "electron_affinity": 2.55}, "gap": 3.98}, "one-shot HSE06": {"top": {"ionisation_energy": 6.57, "electron_affinity": 1.34}, "bottom": {"ionisation_energy": 7.29, "electron_affinity": 2.06}, "gap": 5.23}}, "r²SCAN+rVV10_sites": [{"what": "Al", "depth_under_the_top_layer_A": 8.71, "coordination": 4.4, "bond_A": 1.842, "bader_charge_e": 2.51}, {"what": "Al", "depth_under_the_top_layer_A": 5.82, "distances_to_those_before_A": [5.06], "coordination": 4.0, "bond_A": 1.834, "bader_charge_e": 2.5}, {"what": "O vacancy", "depth_under_the_top_layer_A": 8.55, "distances_to_those_before_A": [2.2, 3.36]}]}, "in the bottom layer": {"search": "PET-MAD relaxed 1500 starts, of which 2 left the phase, and r²SCAN+rVV10 relaxed 5. Of PET-MAD's starts, 3 came from the forms that like dopants or hosts take. The others ended +0.01, +0.17, +0.17 and +0.23 eV from this one.", "r²SCAN+rVV10_change_in_the_bonds_far_from_them_A": 0.01, "that_change_in_each_layer_from_the_top_A": [0.0, 0.0, 0.01, 0.04, 0.17, 0.73], "solution_energy_eV_per_Al": {"r²SCAN+rVV10": 0.542, "r²SCAN": 0.494, "PBEsol": 0.459, "LDA": 0.526, "one-shot HSE06": 0.432, "methods_agree_on_the_sign": "yes"}, "change_from_the_undoped_film_in_the_top's_vacuum_over_the_bottom's_eV": {"r²SCAN+rVV10": -0.77, "r²SCAN": -0.76, "PBEsol": -0.73, "LDA": -0.75}, "the_film's_own_edges_eV": {"r²SCAN+rVV10": {"top": {"ionisation_energy": 6.0, "electron_affinity": 2.01}, "bottom": {"ionisation_energy": 7.21, "electron_affinity": 3.22}, "gap": 3.99}, "one-shot HSE06": {"top": {"ionisation_energy": 6.78, "electron_affinity": 1.54}, "bottom": {"ionisation_energy": 7.99, "electron_affinity": 2.75}, "gap": 5.24}}, "r²SCAN+rVV10_sites": [{"what": "Al", "depth_under_the_top_layer_A": 14.7, "coordination": 5.0, "bond_A": 1.9, "bader_charge_e": 2.5}, {"what": "Al", "depth_under_the_top_layer_A": 14.16, "distances_to_those_before_A": [2.91], "coordination": 4.9, "bond_A": 1.866, "bader_charge_e": 2.49}, {"what": "O vacancy", "depth_under_the_top_layer_A": 16.17, "distances_to_those_before_A": [4.18, 2.48]}]}}, "r²SCAN+rVV10_structure_with_the_dopants_in_the_bottom_layer": {"cell_A": [[7.175, 0.0, 0.0], [3.572, 6.378, 0.0], [0.0, 0.0, 32.1]], "fractional_positions": {"H": "0.6330 0.6138 0.7814; 0.3021 0.0068 0.2425", "O": "0.5866 0.5687 0.7574; 0.0772 0.2727 0.7453; 0.6471 0.1710 0.7381; 0.1313 0.6460 0.7375; 0.4833 0.9468 0.7237; 0.0081 0.9944 0.6988; 0.4707 0.4961 0.6885; 0.8498 0.5788 0.6873; 0.2724 0.2616 0.6628; 0.7389 0.9558 0.6526; 0.3254 0.8553 0.6490; 0.8128 0.3026 0.6459; 0.1420 0.6471 0.6291; 0.6685 0.6707 0.6067; 0.1332 0.1743 0.5969; 0.5185 0.2594 0.5944; 0.9258 0.9457 0.5694; 0.3922 0.6481 0.5611; 0.9859 0.5381 0.5571; 0.4736 0.9874 0.5533; 0.8015 0.3305 0.5365; 0.3295 0.3531 0.5144; 0.7916 0.8544 0.5037; 0.1751 0.9463 0.5021; 0.5838 0.6285 0.4773; 0.0521 0.3315 0.4688; 0.6452 0.2216 0.4644; 0.1350 0.6703 0.4610; 0.4605 0.0145 0.4447; 0.9889 0.0359 0.4223; 0.4506 0.5398 0.4112; 0.8399 0.6265 0.4100; 0.2452 0.3116 0.3843; 0.7098 0.0132 0.3759; 0.3049 0.9103 0.3716; 0.7981 0.3506 0.3693; 0.1175 0.7036 0.3510; 0.6495 0.7013 0.3324; 0.4854 0.3140 0.3168; 0.1168 0.2363 0.3143; 0.8842 0.0223 0.2957; 0.3744 0.7032 0.2821; 0.9386 0.6164 0.2788; 0.5312 0.9766 0.2754; 0.7592 0.4229 0.2530; 0.2812 0.3739 0.2379; 0.1507 0.0643 0.2363; 0.8170 0.9881 0.2186", "Zr": "0.3180 0.3096 0.7222; 0.3241 0.7832 0.7150; 0.8123 0.3253 0.7146; 0.8116 0.8554 0.7132; 0.0026 0.9867 0.6278; 0.9870 0.4768 0.6268; 0.4833 0.5226 0.6230; 0.4699 0.0151 0.6192; 0.6629 0.6663 0.5362; 0.6512 0.1558 0.5325; 0.1412 0.2097 0.5306; 0.1309 0.6970 0.5272; 0.3209 0.3500 0.4432; 0.3105 0.8408 0.4407; 0.7997 0.8922 0.4377; 0.7898 0.3825 0.4353; 0.9825 0.0420 0.3527; 0.9767 0.5215 0.3483; 0.4501 0.5731 0.3457; 0.4566 0.0572 0.3391; 0.0653 0.8108 0.2540; 0.5958 0.2256 0.2537", "Al": "0.6430 0.6909 0.2751; 0.0594 0.3297 0.2582"}}, "notes_on_the_results": {"doubts": ["With the host's own atoms put back, the film with the dopants in the top layer relaxes in PET-MAD to 0.57 eV over the undoped film, so its values probably include a lasting rearrangement of the host or its protons.", "With the host's own atoms put back, the film with the dopants in the bottom layer relaxes in PET-MAD to 0.41 eV over the undoped film, so its values probably include a lasting rearrangement of the host or its protons."]}, "run_times": ["a crystal's r²SCAN+rVV10 relaxation in VASP, with steps from PET-MAD, 2 runs (12 atoms): 274 to 1,361 s each on 16 vCPUs (AMD EPYC).", "a search of the faces with the learned potential PET-MAD, 4 runs (72 to 75 atoms): 209 to 513 s each on 16 vCPUs (AMD EPYC, Intel Xeon).", "a film's r²SCAN+rVV10 relaxation in VASP, with steps from PET-MAD, 17 runs (74 to 75 atoms): 838 to 2,412 s each on 16 vCPUs (AMD EPYC, Intel Xeon).", "a search of the dopants' sites with the learned potential PET-MAD, 16 runs (74 atoms): 307 to 962 s each on 32 vCPUs (AMD EPYC, Intel Xeon).", "a search of the dopants' sites with the learned potential PET-MAD, 3 runs (74 atoms): 54 to 109 s each on 8 vCPUs (Intel Xeon).", "a film's single points in VASP, in r²SCAN+rVV10, r²SCAN, PBEsol and the LDA, with Bader's charges by critic2, 4 runs (74 to 75 atoms): 1,371 to 2,286 s each on 16 vCPUs (AMD EPYC, Intel Xeon).", "a film's one-shot HSE06 single point in VASP, after one in r²SCAN+rVV10, 4 runs (74 to 75 atoms): 1,257 to 1,646 s each on 32 vCPUs (AMD EPYC).", "a crystal's single points in VASP, in r²SCAN+rVV10, r²SCAN, PBEsol and the LDA, with Bader's charges by critic2, 2 runs (10 to 12 atoms): 209 to 283 s each on 8 vCPUs (AMD EPYC, Intel Xeon).", "a crystal's one-shot HSE06 single point in VASP, after one in r²SCAN+rVV10, 3 runs (10 to 12 atoms): 153 to 297 s each on 8 vCPUs (AMD EPYC).", "a crystal's r²SCAN+rVV10 relaxation in VASP, with steps from PET-MAD (10 atoms): 385 s on 8 vCPUs (AMD EPYC).", "a crystal's single points in VASP, in r²SCAN+rVV10, r²SCAN, PBEsol and the LDA, with Bader's charges by critic2 (12 atoms): 179 s on 16 vCPUs (AMD EPYC)."]}